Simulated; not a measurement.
{"property": "capture of carriers at a defect's level", "host": "β-Ga₂O₃", "formula": "Ga2O3", "space_group": "C2/m", "defect": "a vacancy of Ga", "symbol": "v_Ga", "level": "(-1/-2)", "lies_on": "site 1 of Ga's 2 kinds (4 O at a mean 1.84 Å in the crystal)", "method": "Every value is calculated by DFT, and not measured, in our plane-wave PAW DFT code. Each is under its method's name: the screened hybrid HSE06; DD-r²SCAN, which is r²SCAN with a share of 1/ε∞ = 0.265 of unscreened exact exchange; the middle-range hybrid HISS; or plain r²SCAN, whose gap is too narrow. The cell has 170 sites, on r²SCAN's lattice, with one mean-value k-point and smooth cutoffs centred on 510 eV (HSE06 and HISS) and 540 eV (DD-r²SCAN and r²SCAN). Each charge's start came from a search of many sites, shapes and spins in r²SCAN and HSE06, on an earlier build. HSE06 relaxed those starts. To find two states that a downhill path joins, one charge's structure is then given the other charge and relaxed. Each method relaxed both states at those spins, and followed each along the line through the minima, with closed shells kept unpolarised. Lower electronic states were searched for at both minima's structures, and not at the other points. The points take a looser SCF tolerance than the default, which moved a test's energy by under 0.2 meV. Where the carrier leaves its orbital on the defect, the difference of the two curves is extended as a straight line. Levels have Kumagai and Oba's correction (Phys. Rev. B 89, 195205), and count from that method's own band edges. The ions beyond the cell are added, as a second vibration that a point charge displaces, to the relaxation energies, Huang–Rhys factors, light, barriers and cross-sections. Cross-sections follow Alkauskas, Yan and Van de Walle (Phys. Rev. B 90, 075202), on each method's anharmonic curves. All take HSE06's electron–phonon coupling with the bands within 26 meV of the edge, uncorrected for the cell's charge, and a point charge's Sommerfeld factor at HSE06's harmonic mean mass. That analysis is by our own code. There is no spin–orbit coupling, dispersion term, vibrational entropy or narrowing of the gap by vibrations.", "lab_check": {"result": "This kind missed most of the marks that were set before it was compared with measurements. Only its levels passed. The figures are HSE06's, mostly for Si, Ge and GaN, and no gate oxide or silicon nitride was checked.", "levels": "Passed in HSE06 and DD-r²SCAN, and missed in the other two. 55 of 57 were found, and missed by 0.13 eV on average (10% of the gap), and by up to 0.67. DD-r²SCAN's missed by 0.13, HISS's by 0.18 and r²SCAN's by 0.28. Differences within a host missed by 0.14 eV, which is 90% of their mean size, though those over 0.2 eV had the right sign in 93% of pairs. The only three in oxides (Ga₂O₃ and ZnO) were all about 0.4 eV too shallow (34 to 71% of their depth). HSE06's gaps of GaN and AlN are 8% too narrow, and the other hybrids' 5 to 16% too wide. Oxides' gaps may be further off.", "relaxation_energies": "Missed. 20 were too large by 0.17 eV on average (53% of the measured mean), as an offset and not a factor, and the other hybrids' were larger still. In GaN about 0.07 eV of that comes from how the measured ones are defined. Changes within a host were good to 28%, and those over 0.1 eV had the right sign in 96% of pairs. Ten phonon energies were 37% too low, largely as they leave out the ions beyond the cell.", "light": "Missed. All 16 energies were too low, by 0.45 eV on average (17%; DD-r²SCAN's missed by 12% and HISS's by 11%) and by up to 1.3 in ZnO, though changes over 0.2 eV within a host all had the right sign. Ten widths in GaN were within 11% on average, but their order was unreliable.", "cross_sections": "Missed badly. 30 of 44 got a value. The 16 that release under three times their relaxation energy were off by a median factor of 10, and by up to 10⁵. The other 14 were off by a median factor of about 6,000, and by up to 10¹⁰ or more, nearly all too low, as were all 7 at attractive centres.", "barriers": "Missed. The cross-sections' own had a value for only 11, which missed by 0.02 eV on average, or as much as their size. Of the 16 classical barriers on the curves, 8 were under 0.1 eV, and the rest were 0.12 to 2.3 eV. So a high barrier or a small cross-section here doesn't show that the real capture is slow."}, "known_error": "A random sample, of 69 levels of 25 defects, was repeated in HSE06 in a cell about twice as large, at one k-point. In gaps over 2 eV the levels moved by 0.3% of the gap on average, the relaxation energies by 1.5% of their mean and the barriers by 5% of theirs. In narrower gaps those were 1.3%, 7% and 27%, the last mostly in a few cases. Cross-sections typically moved under twofold, but at worst by over 10⁵ (in Ge). By the later, fuller set of those repeats, about one in nine distances between the minima, and one in seven Huang–Rhys factors, moved by 10% or more. Searching 26 crossings in all coordinates changed their barriers by about 20% of their mean, and lowered 5 by over 0.1 eV. In a small cell, VASP's HSE06 repeated 172 sums of the two relaxation energies to 0.3% of their mean in the wider gaps, and to 0.5% in the narrower. In one more it ended in another electronic state, and was 55% higher. A barrier that rests on an extended curve is rough. Searching 61 defects again, with three times the random moves, found a lower state at 7 of their 183 stable charges (4%).", "definitions": "Q is the mass-weighted distance along the straight line from the higher charge's minimum (x = 0) to the lower's (x = 1). A charge's relaxation energy is its energy at the other's structure above its own minimum. Its phonon energy is from the cell's curvature along Q about that minimum, and its Huang–Rhys factor counts the phonons in its relaxation. A barrier on the curves is the least classical energy at which the two states meet, with the carrier at its band's edge. Tunnelling or a crossing off the line can make a real activation energy far lower, and a repulsive centre's field adds to it. Marcus's is (released − λ)²/4λ, for the mean relaxation energy λ, where the two are within twofold. A capture is inverted if it releases more than the final charge's relaxation energy. Light's energies are vertical ones, between the level and that band's edge. They're given where they lie in the gap and both charges keep the carrier on the defect, and don't show that it glows. A width is at half height, for a Gaussian. It takes one vibration along the line for all those in the cell, and so is narrower than they would give wherever soft and stiff ones both take part. A cross-section is for direct capture by many phonons alone, into one final structure, and is the coefficient over √(3kT/m), with the density-of-states mass. It leaves out capture through excited or hydrogen-like states, other vibrations, Auger capture and light, so a real one can be far larger. The carrier is taken to be in its band, though many oxides trap holes by themselves. A host's atom between the sites, with an empty site beside it, has sometimes just swung aside by about 1 Å, with its bonds whole. A small v is a vacancy.", "notes_with_values_in_HSE06_unless_they_name_another_method": ["In this host HSE06 traps a hole with no defect, about 0.24 eV from its band's edge. So a defect binds one only by as much as its level is deeper than that.", "Some of these results are doubtful; see the notes after them."], "band_gap_eV": {"HSE06": 4.21, "DD-r²SCAN": 5.54, "HISS": 5.39, "r²SCAN": 3.02}, "level_above_valence_band_eV": {"HSE06": 2.2, "DD-r²SCAN": 3.06, "HISS": 2.89, "r²SCAN": 1.35}, "distance_between_the_minima_u½Å": {"HSE06": 2.52, "DD-r²SCAN": 2.54, "HISS": 2.62, "r²SCAN": 2.37}, "longest_move_of_an_atom_Å": {"HSE06": 0.2, "DD-r²SCAN": 0.2, "HISS": 0.21, "r²SCAN": 0.18}, "part_of_each_relaxation_energy_from_ions_beyond_the_cell_eV": 0.3, "states": [{"charge": -1, "net_spin_μB": 2, "structure_in_HSE06": "One Ga lies between the sites, with 6 O at 1.97 to 2.03 Å. A 4-fold site of Ga is empty, 1.80 Å from the Ga. A 4-fold site of Ga is empty, 1.80 Å from the Ga. The two empty sites are 3.61 Å apart.", "relaxation_energy_eV": {"HSE06": 1.24, "DD-r²SCAN": 1.35, "HISS": 1.41, "r²SCAN": 0.88}, "phonon_energy_meV": {"HSE06": 35, "DD-r²SCAN": 37, "HISS": 36, "r²SCAN": 33}, "Huang_Rhys_factor": {"HSE06": 30.0, "DD-r²SCAN": 33.0, "HISS": 34.0, "r²SCAN": 21.0}}, {"charge": -2, "net_spin_μB": 1, "structure_in_HSE06": "One Ga lies between the sites, with 6 O at 1.95 to 2.05 Å. A 4-fold site of Ga is empty, 1.79 Å from the Ga. A 4-fold site of Ga is empty, 1.81 Å from the Ga. The two empty sites are 3.61 Å apart.", "relaxation_energy_eV": {"HSE06": 1.25, "DD-r²SCAN": 1.38, "HISS": 1.44, "r²SCAN": 0.8}, "phonon_energy_meV": {"HSE06": 39, "DD-r²SCAN": 40, "HISS": 39, "r²SCAN": 36}, "Huang_Rhys_factor": {"HSE06": 28.0, "DD-r²SCAN": 31.0, "HISS": 33.0, "r²SCAN": 17.0}}], "electron_capture": {"reaction": "v_Ga(-1) + e⁻ → v_Ga(-2)", "centre": "repulsive", "energy_released_eV": {"HSE06": 2.0, "DD-r²SCAN": 2.48, "HISS": 2.5, "r²SCAN": 1.68}, "barrier_rests_on_an_extended_curve_in": "HSE06, DD-r²SCAN and HISS", "barrier_on_the_curves_eV": {"HSE06": 0.09, "DD-r²SCAN": 0.24, "HISS": 0.21, "r²SCAN": 0.46}, "Marcus's_barrier_eV": {"HSE06": 0.12, "DD-r²SCAN": 0.23, "HISS": 0.2, "r²SCAN": 0.21}, "emitted_light_eV": {"HSE06": 0.75, "DD-r²SCAN": 1.1, "HISS": 1.06, "r²SCAN": 0.88}, "its_width_at_0_K_eV": {"DD-r²SCAN": 0.59, "HISS": 0.59, "r²SCAN": 0.41}, "absorbed_light_that_frees_the_carrier_eV": {"HSE06": 3.24, "DD-r²SCAN": 3.84, "HISS": 3.91, "r²SCAN": 2.56}, "direct_multiphonon_cross_section_at_300_K_cm²": {"HSE06": 1.9e-18, "DD-r²SCAN": 6.3e-20, "HISS": 1.1e-19, "r²SCAN": 1e-20}, "its_range_among_the_hybrids_in_decades": 1.5, "in_HSE06": {"coupling_eV_per_u½Å": 0.0098, "coupling_taken_at": "v_Ga(-2)", "Sommerfeld_factor_at_300_K": 0.029, "coefficient_at_300_K_cm³_per_s": 4.4e-11, "cross_section_cm²": {"150 K": 3.9e-19, "450 K": 4.8e-18}, "its_activation_energy_near_300_K_eV": 0.06}}, "hole_capture": {"reaction": "v_Ga(-2) + h⁺ → v_Ga(-1)", "centre": "attractive", "energy_released_eV": {"HSE06": 2.2, "DD-r²SCAN": 3.06, "HISS": 2.89, "r²SCAN": 1.35}, "barrier_rests_on_an_extended_curve_in": "HSE06, DD-r²SCAN, HISS and r²SCAN", "barrier_on_the_curves_eV": {"HSE06": 0.24, "DD-r²SCAN": 0.68, "HISS": 0.46, "r²SCAN": 0.07}, "Marcus's_barrier_eV": {"HSE06": 0.19, "DD-r²SCAN": 0.52, "HISS": 0.38, "r²SCAN": 0.08}, "emitted_light_eV": {"HSE06": 0.97, "DD-r²SCAN": 1.71, "HISS": 1.48, "r²SCAN": 0.47}, "its_width_at_0_K_eV": {"HSE06": 0.54, "DD-r²SCAN": 0.58, "HISS": 0.59}, "absorbed_light_that_frees_the_carrier_eV": {"HSE06": 3.46, "DD-r²SCAN": 4.44, "HISS": 4.33, "r²SCAN": 2.14}, "doubts_on_the_cross_section": "An attractive centre often captures much faster through its hydrogen-like states.", "direct_multiphonon_cross_section_at_300_K_cm²": {"HSE06": 1.3e-16, "DD-r²SCAN": 4.2e-20, "HISS": 1.6e-18, "r²SCAN": 2.7e-15}, "its_range_among_the_hybrids_in_decades": 3.5, "in_HSE06": {"coupling_eV_per_u½Å": 0.018, "coupling_taken_at": "v_Ga(-2)", "Sommerfeld_factor_at_300_K": 56.0, "coefficient_at_300_K_cm³_per_s": 8e-10, "cross_section_cm²": {"150 K": 8e-17, "450 K": 2.7e-16}, "its_activation_energy_near_300_K_eV": 0.04}}, "agreement_between_methods": {"the_level_lies": {"in the gap's upper half": "HSE06, DD-r²SCAN and HISS", "in the gap's lower half": "r²SCAN"}, "the_lower_barrier_on_the_curves_is": {"the electron's": "HSE06, DD-r²SCAN and HISS", "the hole's": "r²SCAN"}, "the_electron's_capture_is": {"inverted": "HSE06, DD-r²SCAN, HISS and r²SCAN"}, "the_hole's_capture_is": {"inverted": "HSE06, DD-r²SCAN, HISS and r²SCAN"}, "range_of_λ_among_the_hybrids_as_percent_of_its_mean": 13}, "atoms_in_HSE06": {"orbital_that_takes_the_carrier": "By Löwdin's projections at x = 0.5 and one k-point, which can make like atoms differ, it has 83% on O6 (mostly p), and 1% on the half of the atoms that is furthest from the defect.", "bonds_and_near_distances_that_change_most_Å_from_-1_to_-2": ["Ga2–O9 2.050 → 2.275", "Ga2–O6 1.974 → 1.811", "O6–Ga4 1.975 → 1.818", "Ga4–O12 2.023 → 2.179", "Ga5–O11 2.100 → 2.005", "O6–O2 3.067 → 3.154", "O10–Ga3 2.050 → 1.982", "O6–O3 3.060 → 3.127", "O2–O3 2.848 → 2.893"], "shortest_distances_between_a_vacancy's_neighbours_Å": ["O–O 2.85 → 2.84 (3.04 in the perfect crystal)", "O–O 2.85 → 2.89 (3.04 in the perfect crystal)", "O–O 2.99 → 2.99 (2.96 in the perfect crystal)", "O–O 2.99 → 3.00 (2.96 in the perfect crystal)", "O–O 2.99 → 3.00 (2.96 in the perfect crystal)", "O–O 2.99 → 3.00 (2.96 in the perfect crystal)"], "columns": "atom | place at x = 0, in Å from the defect's middle | move to x = 1, in Å | moments at x = 0 and 1, in μB | Bader charges likewise", "about_those_places": "The cell is periodic, and some of these atoms lie nearer to each other, or to the defect's middle, by their images in the next cell than by these places."}, "curves_in_HSE06": {"columns": "x | Q in u½Å | the cell's energy in eV above its own minimum, of v_Ga(-1) | of v_Ga(-2). Brackets mark a point that the curve leaves out, as one charge's electrons are changing their state there or before it, and a dash one that wasn't obtained.", "points": ["-1.59 | -4.01 | 2.633 | –", "-1.19 | -3.01 | 1.418 | –", "-0.79 | -2.00 | 0.608 | –", "-0.38 | -0.97 | 0.141 | (1.109)", "0.00 | 0.00 | 0.000 | (0.955)", "0.25 | 0.63 | 0.059 | 0.584", "0.50 | 1.26 | 0.237 | 0.266", "0.75 | 1.89 | 0.533 | 0.068", "1.00 | 2.52 | 0.939 | 0.000", "1.36 | 3.43 | (1.619) | 0.153", "1.70 | 4.30 | – | 0.619", "2.04 | 5.15 | – | 1.421", "2.38 | 6.00 | – | 2.626"]}, "repeats": {"HSE06_in_80_sites_at_one_k_point": {"level_above_valence_band_eV": 2.16, "distance_u½Å": 2.25, "relaxation_energies_eV": [1.21, 1.25]}, "HSE06_in_340_sites_at_one_k_point": {"level_above_valence_band_eV": 2.23, "distance_u½Å": 2.46, "relaxation_energies_eV": [1.23, 1.22], "barriers_eV": {"electron": 0.08, "hole": "0.2 to 0.4, by where the extension begins"}, "cross_sections_at_300_K_cm²": {"electron": 2.9e-18}}}, "host_crystal": {"primitive_cell_Å": ["0.0000 3.0398 0.0000", "-1.3888 0.0000 5.6410", "6.1283 -1.5199 0.0022"], "supercell_matrix": [[-2, -2, -1], [-4, 1, 0], [1, -1, -2]], "nearest_image_Å": 12.6, "means_over_directions_in_r²SCAN": {"optical_permittivity": 3.78, "static_permittivity": 11.0, "mean_longitudinal_optical_phonon_meV": 80}, "masses_of_one_band_and_valley_in_HSE06": {"electron": {"density_of_states": 0.27, "harmonic_mean": 0.27}, "hole": {"density_of_states": 3.7, "harmonic_mean": 3.6}}}, "notes_on_the_results": {"notes_with_values_in_HSE06_unless_they_name_another_method": ["This v_Ga(-2) lies 0.09 eV above the lowest that was found at that charge, and so is metastable. The level between the two charges' lowest states is at 2.11 eV from the valence band's edge.", "v_Ga(-2) is never the lowest charge (a negative U), by at least 0.02 eV: -1 and -3 are equal at 2.10 eV from the valence band's edge.", "In HSE06 the carrier changes its orbital on the defect between the minima. The curves keep to one orbital, so barriers beyond that change are less sure.", "In r²SCAN the curves leave out one or more points at or between the minima, from where the energy or slope breaks from their trend, so barriers beyond that are less sure."]}, "run_times": ["HSE06 relaxation and search for lower electronic states in our DFT code, 4 runs (169 atoms): 28 to 42 s each on one H200.", "HSE06 in our DFT code: both charges' relaxations, the points of both curves, and the searches for lower electronic states, 3 runs (79 to 339 atoms): 106 to 835 s each on one H200.", "HSE06 relaxation of the perfect supercell, and band edges in the primitive cell, in our DFT code, 3 runs (80 to 340 atoms): 13 to 27 s each on one H200.", "HSE06 electron–phonon couplings with the band edges in our DFT code, 2 runs (169 to 339 atoms): 198 to 1,079 s each on one H200.", "DD-r²SCAN in our DFT code: both charges' relaxations, the points of both curves, and the searches for lower electronic states (169 atoms): 359 s on one H200.", "DD-r²SCAN relaxation of the perfect supercell, and band edges in the primitive cell, in our DFT code (170 atoms): 17 s on one H200.", "HISS in our DFT code: both charges' relaxations, the points of both curves, and the searches for lower electronic states (169 atoms): 366 s on one H200.", "HISS relaxation of the perfect supercell, and band edges in the primitive cell, in our DFT code (170 atoms): 51 s on one H200.", "r²SCAN in our DFT code: both charges' relaxations, the points of both curves, and the searches for lower electronic states (169 atoms): 662 s on 32 vCPUs (AMD EPYC).", "r²SCAN relaxation of the perfect supercell, and band edges in the primitive cell, in our DFT code (170 atoms): 20 s on 32 vCPUs (AMD EPYC).", "two points in the RPA on HSE06's orbitals in our DFT code, in the small cell, 2 runs (79 atoms): 175 to 189 s each on one H200."]}